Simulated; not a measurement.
{"formula": "Y2W4Ni3C3", "space_group": "C2/c", "property": "plasma frequency and Fermi velocity", "method": {"name": "r²SCAN", "program": "The DFT code and BoltzTraP2 26.3.1", "known_error": "In our tests on 28 metals, its plasma frequencies missed the measured ones by 13% in the median and were mostly too high, most of all in the magnets Fe and FeSn, at 1.7 and 2.6 times the measured."}, "notes": ["BoltzTraP2 interpolated the bands from 1357 irreducible k-points. The sums over the Fermi surface are at 300 K, without spin–orbit coupling. The plasma frequency is Drude's, unscreened. All electrons are taken to have one mean free path λ, which isn't calculated. Correlations that make electrons heavier are left out.", "These are the figures of the magnetic order that is given, and can change much with that order."], "caution": "The crystal's structure or ground state is in some doubt; see the notes after the results.", "structure": {"cell": {"a": 9.312, "b": 5.362, "c": 13.488, "beta": 103.54}, "sites": [["Y", "8f", 0.0384, 0.0825, 0.8717], ["W", "8f", 0.1102, 0.4015, 0.0844], ["W", "8f", 0.2294, 0.4218, 0.4157], ["Ni", "4e", 0, 0.4183, 0.25], ["Ni", "8f", 0.2489, 0.1628, 0.2528], ["C", "4c", 0.25, 0.25, 0], ["C", "8f", 0.0862, 0.2585, 0.4999]], "relaxed_in": "r²SCAN", "starting_structure": "a calculated one from the Open Quantum Materials Database"}, "values": {"plasma_frequency_eV": 2.36, "rms_fermi_velocity_1e5_m_per_s": 2.27, "resistivity_times_mean_free_path_1e-16_ohm_m2": 21.7, "lowest_plasma_frequency_eV": 2.06, "highest_plasma_frequency_eV": 2.64, "resistivity_times_mean_free_path_along_best_axis_1e-16_ohm_m2": 17.8, "resistivity_times_mean_free_path_along_worst_axis_1e-16_ohm_m2": 26.8, "spin_polarisation_of_current_percent": 19}, "ground_state": {"method": "r²SCAN", "program": "dft", "energy_above_hull_meV_per_atom": 88, "magnetic_order": "ferromagnetic", "kind_of_order_is_decided_in_this_method": false}, "notes_on_the_results": {"notes": ["The plasma frequency is 2.64 eV at 3° from [10−1], 2.34 at 19° from [101] and 2.06 along b, with a root mean square of 2.36.", "The resistivity times λ is 17.8 × 10⁻¹⁶ Ω m² at 7° from [10−1], 22.3 at 15° from [101] and 26.8 along b, with a harmonic mean of 21.7.", "The mean plasma frequency is 1.82 eV for the majority spin and 1.51 eV for the minority spin, which add in squares. In these sums the two spins have 0.27 and 0.29 states per eV and atom, with root-mean-square velocities of 2.53 and 2.01 × 10⁵ m/s. With one relaxation time, the current's spin polarisation is 19%, in favour of the majority spin.", "The remaining notes are on the crystal's structure and ground state.", "The magnetic order is undecided, since the lowest states are too close to rank with confidence. DFT often gives a metal weak moments that the real one lacks, so this one's may not be real."]}, "run_times": {"this_property": ["r²SCAN single point with band energies, 11 runs (24 atoms, 300 k-points, spin-polarised): from 65 s (bands at 199 k-points) to 5.6 min (bands at 320 k-points) on 16 vCPUs, summing to 33 min.", "BoltzTraP2, band interpolation and Boltzmann transport, 4 runs (24 atoms, 23 bands): from 3 s (70 irreducible k-points) to 16 s (1,357 irreducible k-points) on 4 vCPUs (AMD EPYC), summing to 27 s.", "Together these used 8.8 vCPU-hours."]}}